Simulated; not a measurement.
{"formula": "C2H5NaO6P2Zn", "space_group": "P2_1/c", "property": "point defect", "of": {"defect": "H vacancy", "site": ["H", "4e", 0.2665, 0.1233, 0.675]}, "method": {"name": "r²SCAN+rVV10 supercell at one k-point, searched from several starting structures in PBEsol, corrected for its size, and set against HSE06's band edges", "program": "VASP 6.6.1, with our DFT code for the band edges and the permittivity, and pydefect 0.10.1 for the correction"}, "notes": ["The remaining notes are on the crystal's structure and ground state.", "The gap in r²SCAN+rVV10 is typically 20 to 30% too narrow, by our tests."], "caution": "Some of these results are doubtful; see the notes after them.", "values": {"stable_charges": null, "transition_levels": null, "formation_energy_with_fermi_level_at_valence_band_top_eV": null, "formation_energy_with_fermi_level_in_mid_gap_eV": null}, "structure": {"cell": {"a": 5.235, "b": 16.1, "c": 9.866, "beta": 120.79}, "sites": [["Na", "4e", 0.2431, 0.1501, 0.3197], ["Zn", "4e", 0.4801, 0.6882, 0.3931], ["H", "4e", 0.0944, 0.5623, 0.5933], ["H", "4e", 0.2216, 0.6097, 0.7775], ["H", "4e", 0.2348, 0.5122, 0.9753], ["H", "4e", 0.2665, 0.1233, 0.675], ["H", "4e", 0.3825, 0.093, 0.869], ["C", "4e", 0.2525, 0.6078, 0.6759], ["C", "4e", 0.4265, 0.0842, 0.7727], ["P", "4e", 0.1563, 0.7082, 0.5811], ["P", "4e", 0.3345, 0.5231, 0.2192], ["O", "4e", 0.0152, 0.5382, 0.1723], ["O", "4e", 0.1478, 0.2355, 0.9459], ["O", "4e", 0.1476, 0.7005, 0.4231], ["O", "4e", 0.3802, 0.5425, 0.0753], ["O", "4e", 0.3987, 0.7309, 0.19], ["O", "4e", 0.4336, 0.0756, 0.1447]], "relaxed_in": "r²SCAN+rVV10", "starting_structure": "a measured one from the Crystallography Open Database"}, "ground_state": {"method": "r²SCAN+rVV10", "program": "our DFT code", "energy_above_hull_meV_per_atom": 30, "magnetic_order": "none"}, "notes_on_the_results": {"notes": ["Charges from +3 to −1 were calculated, in a supercell of 136 atoms whose images lie 9.9 Å apart. There, at one mean-value k-point, away from Γ, VASP relaxed 13 defect structures with PBEsol, and then, with r²SCAN+rVV10, the best at each charge that the defect held. A relaxation stops, often at its first step in the second functional, once it is predicted to gain under 4 meV more in the first or 8 meV in the second, and that gain is counted. One that runs out of steps may have up to 50 meV left. The size correction (after Kumagai and Oba) uses a static permittivity of 4.7 to 5.1 by axis. Of three sites it is on the one that is lowest at a charge of +1, by 0.14 and 2.28 eV in PBEsol. Its other charges were started only there, and on another site its levels may differ. Of the five sites that H has, only three were calculated.", "The band edges are HSE06's, by our DFT code, 6.6 eV apart. Aligned by the mean electrostatic potential, HSE06's valence-band top lies 0.71 eV below r²SCAN+rVV10's, and its conduction-band bottom 0.47 eV above r²SCAN+rVV10's, whose gap is 5.40 eV with the supercell's settings. Unless it is said below, a deep level stays put while those edges move, so its depth changes by that edge's shift.", "The defect's levels aren't settled, since at a charge of 0 a run didn't finish or didn't settle.", "The study goes on without counting those runs of the defect, so none of the numbers below is settled. As the Fermi level rises through the gap, the defect's charge goes from +1 to 0, then −1. (+1/0) lies 1.76 eV above the valence-band top and 4.81 eV below the conduction-band bottom. (0/−1) lies 3.55 eV above the valence-band top and 3.02 eV below the conduction-band bottom. A missing state could only deepen the donor level.", "At a charge of +1, one H atom nearby moves 1.9 Å, into the empty site (so that the vacancy is then on that atom's site), and then has 1 C at 1.09 Å, and one C and one O have formed a bond of 1.62 Å. At a charge of 0, with one unpaired electron and 72% of the atoms' spin on one C, one H atom nearby moves 1.4 Å, into the empty site (so that the vacancy is then on that atom's site), and then has 1 C at 1.10 Å. At a charge of −1, one H atom nearby moves 1.7 Å, into the empty site (so that the vacancy is then on that atom's site), and then has 1 C at 1.11 Å.", "Formation energy, not settled: 1.66 eV with the Fermi level in mid-gap (−0.10 eV at the valence-band top and −1.36 eV at the conduction-band bottom), with a chemical potential, counted from the element at 0 K, of −0.32 eV for H, in equilibrium with elemental C and solid CH₄ from the Materials Project. By these energies the crystal can't form from H₂ and O₂ at 1000 K and 1 bar (−0.71 eV for H and −1.10 eV for O), so, of the growths that its competing phases allow, the one that needs the least of those gases is taken, whether or not it is the best. Where the energy is below zero, the defect would form until it had moved the Fermi level. These energies put the crystal 30 meV per atom above its competing phases of other formulas, which is within the functional's error, so it is taken as level with them, which narrows the chemical potentials' range or fixes them.", "At a charge of −1 the defect can capture a hole from the valence-band top, which frees 3.55 eV. Its luminescence isn't settled, since its levels aren't, so these numbers are only for information. The atoms then move, by 11.4 amu^½ Å in mass-weighted distance, and give 2.27 eV to phonons, so the emission peaks at 1.29 eV. Of that relaxation, 0.27 eV is the correction for the cell's size, mostly for the ions' polarisation beyond it. The motion and its forces are only those within the cell. By the forces that set off that motion, the phonons' mean energy is 51 meV, and so the Huang–Rhys factor is 45. That makes the band 0.80 eV wide at half its height in the cold, and 0.92 eV at 300 K. The two states' parabolas cross 0.18 eV up, which is the classical barrier to capture without light. Any error in HSE06's gap passes into these energies.", "At a charge of 0 at least one starting structure didn't settle, or rearranged the whole cell, and is left out.", "At a charge of +1, 0 and −1 the vacancy has moved from the site that is named to a neighbouring one, which may be of another kind. Only the nearest neighbours are listed, so longer bonds may be left out."], "on_the_method": {"known_error": "This sort of defect wasn't checked systematically, but donors' levels deeper than 0.1 eV were 0.4 eV from measured ones on average, and anion vacancies' 0.6 eV; formation energies were 0.5 eV off for Schottky and Frenkel pairs, nearly all in halides, and a like calculation of neutral oxygen vacancies was 0.8 eV off."}}, "run_times": {"this_property": ["Our DFT code, r²SCAN single point, 2 runs (68 atoms): 12 s (12 k-points) and 19 s (56 k-points) on 16 vCPUs (AMD EPYC).", "Our DFT code, r²SCAN single point with band energies, 4 runs (68 atoms): from 13 s (12 k-points, bands at 10 k-points) to 31 s (30 k-points, bands at 4 k-points) on 16 vCPUs, summing to 86 s.", "Our DFT code, HSE06 single point (68 atoms, 8 k-points): 3.2 min on 32 vCPUs (Intel Xeon).", "Our DFT code, r²SCAN DFPT Γ-point phonons, permittivity and Born charges with their ground state (68 atoms, 12 k-points, further k-points of its own for the field's response): 5.5 min on 16 vCPUs (Intel Xeon).", "pydefect, finite-size charge corrections, 15 runs: 2 to 4 s each on 4 vCPUs, summing to 38 s.", "Its runs, timed or not, include those on the perfect crystal, and any on an element, but not those behind its hull of competing phases."]}}